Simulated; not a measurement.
{"formula": "PdPtAu2", "space_group": "R3m", "property": "relaxed structure and formation energy", "method": {"name": "r²SCAN", "program": "dft", "known_error": "On alloys and other crystals with few anions or none in our tests, it missed measured formation enthalpies by 0.05 eV per atom and volumes by 1.5% on average. Its competing phases and elements may have used any of our builds. Put on one zero, their energies agreed within 0.13 meV per atom in nine of ten, but about one magnetic run in fifty ended in another state."}, "notes": ["A learned potential took the relaxation's first steps, and DFT finished it. No distortion of lower symmetry was looked for, except any that an order of spins or orbitals brings, so the crystal may be unstable against one.", "The values with spin–orbit coupling rest on a further run, with no atom moved. All the others leave it out.", "The hull is built from a list of measured and predicted phases of these elements, in the same method. Most of those were relaxed by a learned potential and then loosely by DFT, which in a few left the potential's cell as it was.", "In our tests the cohesive energies of 22 transition metals missed by 0.4 eV per atom on average, and a compound carries its elements' errors in proportion.", "The states at the Fermi level are averaged over about 0.1 eV.", "A label such as Au1 counts that element's sites, in the structure's order.", "The formation energy is relative to fcc Pd (ferromagnetic in r²SCAN, unlike the real metal; the moments lower that metal by about 10 meV per Pd atom), fcc Pt and fcc Au.", "Our list of phases has no other structure of this formula, so none was compared."], "values": {"formation_energy_eV_per_atom": -0.011, "energy_above_hull_meV_per_atom": 67, "cohesive_energy_eV_per_atom": 4.17, "band_gap_eV": 0.0, "states_at_fermi_level_per_eV_per_atom": 0.51, "unenhanced_sommerfeld_coefficient_mJ_per_K2_per_mol_of_atoms": 1.21, "density_g_per_cm3": 17.75, "volume_Å3_per_atom": 16.27, "magnetic_order": "none", "formation_energy_with_spin_orbit_eV_per_atom": -0.02, "band_gap_with_spin_orbit_eV": 0.0, "states_at_fermi_level_with_spin_orbit_per_eV_per_atom": 0.53, "dimensions_of_bonding": 3, "is_polar": true, "nearest_neighbours_Å": {"Au–Au": 2.82, "Pd–Pd": 2.82, "Pt–Pt": 2.82}, "neighbours": {"Pd": "6 Pd at 2.82 Å and 6 Au (3 at 2.84 and 3 at 2.85 Å) [anticuboctahedron]", "Pt": "6 Pt at 2.82 Å and 6 Au (3 at 2.88 and 3 at 2.89 Å) [cuboctahedron]", "Au1": "6 Au at 2.82 Å, 3 Pd at 2.84 Å and 3 Pt at 2.88 Å [cuboctahedron]", "Au2": "6 Au at 2.82 Å, 3 Pd at 2.85 Å and 3 Pt at 2.89 Å [anticuboctahedron]"}, "lowest_mixture_of_other_formulas": [{"formula": "Pd4Au7", "space_group": "P-1", "share_of_atoms": 0.5, "formation_energy_eV_per_atom": -0.107, "structure_is_by_analogy": true}, {"formula": "Pd3Au8", "space_group": "C2/m", "share_of_atoms": 0.25, "formation_energy_eV_per_atom": -0.099, "structure_is_from": "Alexandria"}, {"formula": "Pt", "share_of_atoms": 0.25}], "energy_above_that_mixture_meV_per_atom": 67}, "structure": {"cell": {"a": 2.823, "c": 28.283}, "sites": [["Pd", "3a", 0, 0, 0], ["Pt", "3a", 0, 0, 0.1672], ["Au", "3a", 0, 0, 0.5844], ["Au", "3a", 0, 0, 0.7495]], "relaxed_in": "r²SCAN", "before_relaxation": {"source": "a calculated one from the Alexandria database", "space_group": "R3m", "cell": {"a": 2.851, "c": 28.528}, "sites": [["Pd", "3a", 0, 0, 0], ["Pt", "3a", 0, 0, 0.1672], ["Au", "3a", 0, 0, 0.5843], ["Au", "3a", 0, 0, 0.7496]]}}, "notes_on_the_results": {"notes": ["No lower state came from starting with parallel or opposed spins. The first, coarse run had moments, which died in the relaxation."]}, "run_times": {"relaxation_and_ground_state": ["The learned potential PET-MAD, first guess at the structure, which DFT may not use (4 atoms): 10 s on 4 vCPUs (Intel Xeon).", "r²SCAN single point, 8 runs: from 10 s (4 atoms, 128 k-points, spin-polarised) to 32 s (8 atoms, 361 k-points, spin-polarised, light settings) on 4 vCPUs (Intel Xeon), summing to 2.3 min.", "r²SCAN single point, 2 runs (8 atoms, 392 k-points, spin-polarised, light settings): 19 to 23 s each on 16 vCPUs (Intel Xeon).", "r²SCAN relaxation, 2 runs (4 atoms, 675 k-points, spin-polarised, 4 steps): 23 to 31 s each on 4 vCPUs (Intel Xeon).", "r²SCAN relaxation (4 atoms, 3,456 k-points, 5 steps): 24 s on 16 vCPUs (Intel Xeon).", "r²SCAN single point with band energies (4 atoms, 784 k-points, bands at 338 k-points): 40 s on 4 vCPUs (Intel Xeon).", "r²SCAN single point with density of states (4 atoms, 2,000 k-points): 30 s on 4 vCPUs (Intel Xeon).", "r²SCAN+SOC single point with density of states (4 atoms, 2,000 k-points): 28 s on 16 vCPUs (Intel Xeon).", "Together these used 43 vCPU-minutes."]}}